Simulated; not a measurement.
{"formula": "Sr2BiBr", "space_group": "R-3m", "property": "refractive index and optical absorption", "method": {"name": "r²SCAN+rVV10 by independent particles, moved to HSE06's gap, without excitons, local fields, phonons or spin–orbit coupling", "program": "dft", "known_error": "In our test on PbTe, whose gap spin–orbit coupling nearly closes, this method falsely made it a solar cell of 28% efficiency."}, "notes": ["If p, d or f levels of Bi form a band edge, spin–orbit coupling mixes them, which can shrink the spread between polarisations.", "The onsets share the error of HSE06's gap. In our tests on 56 compounds of Tl, Pb or Bi, HSE06 without spin–orbit coupling missed the measured gap by 0.5 eV on average, and was usually too wide.", "The remaining notes are on the crystal's structure and ground state.", "The ground state's two gaps alone don't show whether spin–orbit coupling has inverted the bands.", "Without spin–orbit coupling, the gap in r²SCAN+rVV10 of a compound of Pb, Bi or Po can be far wider than the real one, as it is in PbTe and Bi₂Te₃.", "With spin–orbit coupling a gap in r²SCAN+rVV10 is usually too narrow, unless the bands are inverted, so it needn't be nearer the real one than the gap without."], "caution": "Some of these results are doubtful; see the notes after them.", "values": {"refractive_index_at_long_wavelengths": 2.6, "electronic_permittivity": 6.74, "refractive_index_at_589_nm": 3.12, "refractive_index_at_589_nm_by_polarisation": {"across c": 3.02, "along c": 3.34}, "birefringence_at_long_wavelengths": 0.042, "birefringence_at_589_nm": 0.32, "abbe_number": null, "onset_of_direct_absorption_at_1_per_μm_eV": 1.2, "onset_above_band_gap_eV": 0.06, "onset_of_direct_absorption_at_10_per_μm_eV": 2.02, "direct_absorption_at_589_nm_per_μm": 14, "efficiency_of_an_ideal_solar_cell_0.5_μm_thick_by_direct_absorption_percent": 29.6}, "structure": {"cell": {"a": 4.84, "c": 21.862}, "sites": [["Sr", "6c", 0, 0, 0.2555], ["Bi", "3a", 0, 0, 0], ["Br", "3b", 0, 0, 0.5]], "relaxed_in": "r²SCAN+rVV10", "starting_structure": "a calculated one, made by putting other elements into a structure from the Materials Project or the Crystallography Open Database and relaxing it with the learned potential PET-OMat"}, "ground_state": {"method": "r²SCAN+rVV10", "program": "dft", "energy_above_hull_meV_per_atom": 72, "magnetic_order": "none"}, "notes_on_the_results": {"notes": ["Spin–orbit coupling takes much of HSE06's gap, so this spectrum, which lacks it, may be far from the real one.", "Every transition is moved up by 0.20 eV, which makes the least direct gap 1.14 eV, as in HSE06. That is also its band gap.", "The transition across r²SCAN+rVV10's least direct gap, at Γ, is allowed: its Kane energy 2|p|²/m is 2.22 eV, as a mean over polarisations (3.3 across c and 0.00 along c). That is summed over the 2 transitions within about 0.03 eV of the lowest.", "Some polarisation reaches 1 per μm at 1.17 eV, and at 1.84 eV all of them do, a spread of 0.67 eV. By axis, it is first reached at 1.17 eV across c and 1.84 eV along c.", "Up to 8 eV, the mean ε₂, smoothed by 0.1 eV, has 5 peaks, of which the lowest in energy and the most prominent are 4.3 at 2.2 eV, 7.2 at 3.1 eV, 7.5 at 3.7 eV and 6.7 at 5.3 eV.", "Light of 589 nm lies above the direct gap, so the index there is the real part of a complex one, which we haven't tested and which can change fast with the wavelength. The mean index doesn't rise from 656 nm to 486, where it is 3.07 and 2.79, so it has no Abbe number.", "Sunlight (AM1.5G) offers 42.9 mA/cm² above the band gap of 1.14 eV, of which a film 500 nm thick on a mirror, with no reflection at its front, absorbs 38.1. With only the radiative loss of a perfect absorber with that gap, a film's efficiency would be 29.6%.", "Spin–orbit coupling, which is left out, narrows the least direct gap by 0.53 eV, and may move the onsets by as much. A solar cell's efficiency could be far from this one.", "Spin–orbit coupling may invert these bands, which would make this spectrum's edge false.", "The remaining notes are on the crystal's structure and ground state.", "Another structure of this formula, one from OQMD in space group I4_1/amd, lies 38 meV per atom below the crystal."]}, "run_times": {"this_property": ["HSE06 single point with band energies (4 atoms, 108 k-points, bands at 2 k-points): 8 s on 16 vCPUs (AMD EPYC).", "r²SCAN+rVV10 single point with independent-particle optics (4 atoms, 242 k-points, 121-point k-mesh for the optics, 57 bands, k·p interpolation between the k-points): 22 s on 4 vCPUs (Intel Xeon).", "r²SCAN+rVV10 single point with independent-particle optics (4 atoms, 242 k-points, 1 k-point for the optics, 18 empty bands): 15 s on 4 vCPUs (Intel Xeon).", "Together these used 4.6 vCPU-minutes."]}}